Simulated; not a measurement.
{"formula": "C15H11NOS2", "space_group": "P-1", "property": "relaxed structure and formation energy", "method": {"name": "r²SCAN+rVV10", "program": "dft", "known_error": "On molecular and organic crystals with hydrogen in our tests, none with a Hubbard U, it put 14 formation energies 0.1 eV per atom below their measured enthalpies, and made volumes 5% too small, on average. Its competing phases and elements may have used any of our builds. Put on one zero, their energies agreed within 0.13 meV per atom in nine of ten, but about one magnetic run in fifty ended in another state."}, "notes": ["The hull is built from a list of measured and predicted phases of these elements, in the same method. Most of those were relaxed by a learned potential and then loosely by DFT, which in a few left the potential's cell as it was.", "The formation energy leaves out zero-point energy, which matters with so much hydrogen.", "The cohesive energy is relative to free atoms, and not to free molecules.", "An organic compound can lie far above the hull and still keep, since its bonds change only over high barriers.", "The groups are judged by their atoms' distances, and leave out bonds to metals.", "A label such as C1 counts that element's sites, in the structure's order.", "The formation energy is relative to graphite, H₂ molecules, O₂ molecules, N₂ molecules and orthorhombic S₈.", "Our list of phases has no other structure of this formula, so none was compared.", "In a crystal of molecules, the gap in r²SCAN+rVV10 was typically 35 to 45% narrower than by G₀W₀ in our tests."], "values": {"formation_energy_eV_per_atom": -0.037, "energy_above_hull_meV_per_atom": 196, "cohesive_energy_eV_per_atom": 5.21, "band_gap_eV": 2.34, "gap_is_direct": false, "least_direct_gap_eV": 2.35, "density_g_per_cm3": 1.51, "volume_Å3_per_atom": 10.47, "magnetic_order": "none", "covalent_groups_of_non_metals_per_formula_unit": {"C15H11NOS2": 1}, "dimensions_of_bonding": 0, "is_polar": false, "nearest_neighbours_Å": {"C–H": 1.08, "C–O": 1.22, "C–N": 1.3, "C–C": 1.38, "C–S": 1.72}, "neighbours": {"C1": "3 C (1 at 1.39, 1 at 1.40 and 1 at 1.50 Å)", "C2": "3 H (2 at 1.09 and 1 at 1.10 Å) and 1 C at 1.50 Å", "C3 and C15": "2 C at 1.39 to 1.42 Å (120 to 122° apart) and 1 S at 1.72 to 1.77 Å", "C4, C5, C6, C7, C8, C9, C13 and C14": "1 H at 1.08 to 1.09 Å and 2 C at 1.38 to 1.40 Å (C–C–C 118 to 122°)", "C10": "1 O at 1.22 Å, 1 C at 1.47 Å (O–C–C 122°) and 1 S at 1.78 Å", "C11": "1 N at 1.37 Å and 2 C at 1.40 and 1.42 Å", "C12": "1 N at 1.30 Å, 1 C at 1.47 Å (N–C–C 126°) and 1 S at 1.74 Å", "H1, H2, H3, H4, H5, H6, H7, H8, H9, H10 and H11": "1 C at 1.08 to 1.10 Å", "O": "1 C at 1.22 Å", "N": "2 C at 1.30 and 1.37 Å (110° apart)", "S1 and S2": "2 C at 1.72 to 1.78 Å (88 to 101° apart)"}, "lowest_mixture_of_other_formulas": [{"formula": "C", "share_of_atoms": 0.458}, {"formula": "CH4", "space_group": "I-43m", "share_of_atoms": 0.208, "formation_energy_eV_per_atom": -0.258, "structure_is_from": "the Materials Project"}, {"formula": "(NH4)2S5", "space_group": "P2_1/c", "share_of_atoms": 0.188, "formation_energy_eV_per_atom": -0.3, "structure_is_from": "the Materials Project"}, {"formula": "H2O", "space_group": "R-3", "share_of_atoms": 0.1, "formation_energy_eV_per_atom": -1.067, "structure_is_from": "the Materials Project"}, {"formula": "(NH4)2S", "space_group": "Fm-3m", "share_of_atoms": 0.046, "formation_energy_eV_per_atom": -0.377, "structure_is_from": "OQMD"}], "energy_above_that_mixture_meV_per_atom": 196}, "structure": {"cell": {"a": 5.542, "b": 9.475, "c": 12.05, "alpha": 85.32, "beta": 88.01, "gamma": 85.29}, "sites": [["C", "2i", 0.0169, 0.201, 0.4017], ["C", "2i", 0.0219, 0.3331, 0.4615], ["C", "2i", 0.0248, 0.9485, 0.2957], ["C", "2i", 0.1744, 0.0099, 0.6374], ["C", "2i", 0.1777, 0.8839, 0.5856], ["C", "2i", 0.2135, 0.1583, 0.3331], ["C", "2i", 0.2181, 0.0342, 0.2796], ["C", "2i", 0.2845, 0.3256, 0.0166], ["C", "2i", 0.2703, 0.7599, 0.877], ["C", "2i", 0.3, 0.6996, 0.2731], ["C", "2i", 0.3626, 0.4026, 0.1013], ["C", "2i", 0.3652, 0.569, 0.2172], ["C", "2i", 0.3511, 0.8341, 0.9608], ["C", "2i", 0.4295, 0.2084, 0.9866], ["C", "2i", 0.414, 0.6407, 0.8469], ["H", "2i", 0.0936, 0.4187, 0.4071], ["H", "2i", 0.14, 0.3144, 0.5332], ["H", "2i", 0.1583, 0.6307, 0.5083], ["H", "2i", 0.1162, 0.3599, 0.9755], ["H", "2i", 0.1006, 0.7923, 0.837], ["H", "2i", 0.3246, 0.0766, 0.6253], ["H", "2i", 0.2409, 0.9257, 0.9876], ["H", "2i", 0.3304, 0.8531, 0.5316], ["H", "2i", 0.3656, 0.2235, 0.3216], ["H", "2i", 0.3712, 0.0041, 0.2257], ["H", "2i", 0.3745, 0.149, 0.9199], ["O", "2i", 0.4282, 0.7388, 0.3425], ["N", "2i", 0.2423, 0.5216, 0.1401], ["S", "2i", 0.0248, 0.7914, 0.2261], ["S", "2i", 0.3613, 0.5261, 0.7483]], "relaxed_in": "r²SCAN+rVV10", "before_relaxation": {"source": "a measured one from the Crystallography Open Database", "space_group": "P-1", "cell": {"a": 5.622, "b": 9.684, "c": 12.619, "alpha": 87.22, "beta": 88.92, "gamma": 85.13}, "sites": [["C", "2i", 0.0231, 0.1992, 0.4003], ["C", "2i", 0.026, 0.3279, 0.4627], ["C", "2i", 0.0373, 0.956, 0.2893], ["C", "2i", 0.1536, 0.0101, 0.642], ["C", "2i", 0.1583, 0.8871, 0.5881], ["C", "2i", 0.2126, 0.1636, 0.3311], ["C", "2i", 0.2181, 0.0429, 0.2756], ["C", "2i", 0.2794, 0.3338, 0.0213], ["C", "2i", 0.2868, 0.7524, 0.8749], ["C", "2i", 0.3005, 0.7085, 0.2681], ["C", "2i", 0.3603, 0.4097, 0.1022], ["C", "2i", 0.3635, 0.5786, 0.2135], ["C", "2i", 0.3703, 0.8255, 0.9538], ["C", "2i", 0.417, 0.2164, 0.9946], ["C", "2i", 0.4226, 0.6331, 0.8474], ["H", "2i", 0.1073, 0.3965, 0.422], ["H", "2i", 0.108, 0.3053, 0.5281], ["H", "2i", 0.1347, 0.6361, 0.5224], ["H", "2i", 0.1375, 0.3616, 0.9867], ["H", "2i", 0.1447, 0.7813, 0.8409], ["H", "2i", 0.276, 0.0686, 0.6321], ["H", "2i", 0.2823, 0.906, 0.9739], ["H", "2i", 0.2871, 0.8631, 0.5435], ["H", "2i", 0.3364, 0.2212, 0.3221], ["H", "2i", 0.3444, 0.0207, 0.2291], ["H", "2i", 0.3665, 0.1636, 0.941], ["O", "2i", 0.422, 0.7462, 0.3375], ["N", "2i", 0.2419, 0.5321, 0.1393], ["S", "2i", 0.0374, 0.8027, 0.2181], ["S", "2i", 0.369, 0.5166, 0.7516]]}}, "measured": ["Measured at an unlisted temperature: a = 5.622 Å, b = 9.684 Å, c = 12.619 Å, α = 87.22°, β = 88.92° and γ = 85.13° (Dar et al., The Journal of organic chemistry, 2016; COD 4036633). The relaxed volume is 8.1% smaller. In the measured cell, the relaxed fractional coordinates put every atom but H within 0.17 Å of its measured place, and every H within 0.34 Å. A measured place of H is often rough, above all where it was found with X-rays, which hardly see H and put it too near the atom that it is bonded to."], "notes_on_the_results": {"notes": ["DFT reaches this structure both by itself and after a learned potential has taken the relaxation's first steps. No distortion of lower symmetry was looked for, except any that an order of spins or orbitals brings, so the crystal may be unstable against one.", "Its volume ends 8% smaller than in the measured structure from which it began. The calculation leaves out thermal and zero-point expansion.", "The strongest bonds, judged by their lengths, form separate C₁₅H₁₁ONS₂ groups, and the shortest contact between those is H–H at 2.37 Å. Between atoms other than H it is C–C at 3.34 Å.", "No moments survive from a start with parallel spins.", "The band gap is indirect, from a point near k = (0.42, 0.17, 0.25) to the zone-boundary point k = (0.5, 0.5, 0.5). At their nearest, the two edges' k-points lie 0.26 Å⁻¹ apart. The least direct gap lies at a point near k = (0.5, 0.33, 0.23). Here k is in the reciprocal axes of the conventional cell."]}, "run_times": {"relaxation_and_ground_state": ["The learned potential PET-MAD, first guess at the structure, which DFT may not use (60 atoms): 89 s on 4 vCPUs (AMD EPYC).", "r²SCAN+rVV10 single point, 2 runs (60 atoms, 16 k-points, spin-polarised): 15 to 23 s each on 16 vCPUs (Intel Xeon).", "r²SCAN+rVV10 relaxation, 4 runs (60 atoms): from 22 s (16 k-points, 2 steps) to 73 s (64 k-points, 2 steps) on 16 vCPUs (Intel Xeon), summing to 3.2 min.", "r²SCAN+rVV10 single point with band energies, 2 runs (60 atoms, 16 k-points): 19 s (bands at 81 k-points) and 26 s (bands at 51 k-points) on 16 vCPUs.", "Together these used 80 vCPU-minutes."]}}